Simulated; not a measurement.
{"formula": "Dy4GaSbS9", "space_group": "Aea2", "property": "relaxed structure and ground state", "method": {"name": "LDA", "program": "our DFT code", "in_general": "The crystal is relaxed with density functional theory in our DFT code, a plane-wave PAW code, using LDA, the local density approximation, with spin. DFT starts from a learned potential's guess (PET-MAD or PET-OMat) where that lies near the starting structure, and from the starting structure too where the guess goes far. A few collinear magnetic orders are tried wherever a moment survives, and the relaxation keeps the starting symmetry unless such an order lowers it. All this is at 0 K, for perfectly ordered crystals, without zero-point energy, spin–orbit coupling, a Hubbard U or long-range dispersion forces.", "caveats": ["Holding 4f in the core can leave false steps in formation energy against La and Lu, which keep it in the valence. We haven't measured them in LDA. A frozen 4f shell overstates the lanthanides' contraction. In our r²SCAN tests against measured cells, insulators' volumes were typically 2% too large with Pr or Nd and 1 to 2% too small with Dy to Tm, against 0.5% too large with Y, La or Lu.", "Its PAW files were made for PBE, and in tests two programs' LDA formation energies typically differed by 0.01 eV per atom, and by 0.02 in oxides.", "Our PAW files hold the 4f electrons of Dy in the core, as those of a trivalent ion, so its 4f moments and levels are left out unless a method treats that shell by name."]}, "notes": ["Dy is calculated as trivalent, with its 4f electrons held in the core, so their moment and levels are left out. Its PAW file is pslibrary's, regenerated by Quantum ESPRESSO 7.5's atomic code with an added f projector that was set by agreement with VASP.", "Holding 4f in the core can leave false steps in formation energy against La and Lu, which keep it in the valence. We haven't measured them in LDA. A frozen 4f shell overstates the lanthanides' contraction. In our r²SCAN tests against measured cells, insulators' volumes were typically 2% too large with Pr or Nd and 1 to 2% too small with Dy to Tm, against 0.5% too large with Y, La or Lu."], "structure": {"cell": {"a": 13.225, "b": 13.471, "c": 13.747}, "sites": [["Dy", "8b", 0.1016, 0.1739, 0], ["Dy", "8b", 0.1026, 0.1082, 0.4523], ["Dy", "8b", 0.184, 0.167, 0.7193], ["Dy", "8b", 0.1842, 0.3913, 0.4921], ["Ga", "8b", 0.0912, 0.3953, 0.2276], ["Sb", "8b", 0.1136, 0.416, 0.7595], ["S", "4a", 0, 0, 0.0088], ["S", "4a", 0, 0, 0.6305], ["S", "8b", 0.0107, 0.1979, 0.8221], ["S", "8b", 0.0667, 0.2529, 0.5779], ["S", "8b", 0.0824, 0.0961, 0.2536], ["S", "8b", 0.1009, 0.4062, 0.938], ["S", "8b", 0.1918, 0.3014, 0.1315], ["S", "8b", 0.1973, 0.4901, 0.318], ["S", "8b", 0.2424, 0.2342, 0.386], ["S", "8b", 0.2472, 0.0574, 0.0727]], "relaxed_in": "LDA", "starting_structure": "a measured one from the Crystallography Open Database", "before_relaxation": {"space_group": "Aea2", "cell": {"a": 13.476, "b": 13.81, "c": 14.011}, "sites": [["Dy", "8b", 0.1007, 0.1714, 0], ["Dy", "8b", 0.1037, 0.1111, 0.448], ["Dy", "8b", 0.183, 0.1655, 0.717], ["Dy", "8b", 0.1869, 0.3905, 0.4901], ["Ga", "8b", 0.0917, 0.3945, 0.2268], ["Sb", "8b", 0.113, 0.4199, 0.7597], ["S", "4a", 0, 0, 0.0085], ["S", "4a", 0, 0, 0.6344], ["S", "8b", 0.0104, 0.1956, 0.8212], ["S", "8b", 0.0681, 0.2534, 0.5738], ["S", "8b", 0.0818, 0.0944, 0.2499], ["S", "8b", 0.0991, 0.4103, 0.9335], ["S", "8b", 0.1902, 0.301, 0.1311], ["S", "8b", 0.1966, 0.4888, 0.3156], ["S", "8b", 0.2453, 0.2338, 0.3845], ["S", "8b", 0.2485, 0.0574, 0.0693]]}}, "values": {"volume_Å3_per_atom": 20.41, "density_g_per_cm3": 6.13, "formation_energy_eV_per_atom": -1.65, "band_gap_eV": 2.0, "least_direct_gap_eV": 2.09, "magnetic_order_without_4f_moments": "none"}, "measured": ["Measured at an unlisted temperature: a = 13.476 Å, b = 13.810 Å and c = 14.011 Å (Chen et al., Journal of the American Chemical Society, 2011; COD 4105843). The relaxed volume is 6.1% smaller. In the measured cell, the relaxed fractional coordinates put every atom within 0.09 Å of its measured place."], "notes_on_the_results": {"notes": ["Relaxed Dy₄GaSbS₉: space group Aea2, 60 atoms in the primitive cell, 20.41 Å³ per atom, 6.13 g/cm³", "Neighbours: Dy1 and Dy2 have 7 S (6 at 2.65 to 2.76 and 1 at 3.16 to 3.24 Å) [more S from 3.50 Å]. Dy3 has 8 S (6 at 2.65 to 2.75 and 2 at 3.27 to 3.53 Å) and 1 Sb at 3.52 Å. Dy4 has 7 S at 2.63 to 2.94 Å [1 more S at 3.68 Å]. Ga has 4 S at 2.25 to 2.29 Å [GaS₄ tetrahedron, angles 106 to 112°]. Sb has 4 S (2 at 2.46, 1 at 2.60 and 1 at 2.81 Å) [SbS₄, all to one side, with angles of 78 to 157°; 2 more S at 3.35 to 3.38 Å]. S1 has 4 Dy (2 at 2.70 and 2 at 2.85 Å). S2 has 2 Ga at 2.29 Å (109° apart) and 4 Dy (2 at 3.16 and 2 at 3.53 Å). S3 has 1 Ga at 2.25 Å and 2 Dy at 2.73 and 2.74 Å. S4 and S9 have 4 Dy at 2.65 to 2.74 Å. S5 has 2 Sb at 2.46 and 2.60 Å and 2 Dy at 2.75 and 3.27 Å. S6 has 1 Sb at 2.46 Å and 4 Dy at 2.71 to 3.24 Å. S7 has 1 Ga at 2.26 Å and 3 Dy (1 at 2.73, 1 at 2.76 and 1 at 2.80 Å). S8 has 1 Ga at 2.27 Å, 2 Dy at 2.74 and 2.75 Å and 1 Sb at 2.81 Å. S10 has 4 Dy at 2.63 to 2.68 Å. The shortest Ga–Ga distance is 3.71 Å, Dy–Ga 3.74 Å, Sb–Sb 3.76 Å, Dy–Dy 3.88 Å and Ga–Sb 3.94 Å.", "Formation energy: −1.650 eV per atom, from hcp Dy (space group P6_3/mmc), α-Ga (space group Cmce), rhombohedral Sb (space group R-3m) and orthorhombic S₈ (space group Fddd).", "Magnetism: no moments survive from a start with parallel spins. Dy's 4f moment is left out, since its 4f electrons are held in the core.", "Band gap (LDA): 2.00 eV, indirect, from a point near k = (0.3, 0, 0) to the zone-boundary point k = (0, 0, 1). The least direct gap is 2.09 eV, at a point near k = (0.3, 0, 0). Here k is in the reciprocal axes of the conventional cell."]}, "run_times": {"this_calculation": ["The learned potential PET-OMat, first guess at the structure, which DFT may not use (60 atoms): 9 s on 4 vCPUs (Intel Xeon).", "Our DFT code, LDA single point, 2 runs (60 atoms): 33 s (32 k-points) and 55 s (8 k-points, spin-polarised) on 16 vCPUs (AMD EPYC).", "Our DFT code, LDA relaxation (60 atoms, 8 k-points, 8 steps): 5.5 min on 16 vCPUs (Intel Xeon).", "Our DFT code, LDA single point with band energies, 2 runs (60 atoms, 8 k-points): 2.9 min (bands at 39 k-points) and 3.6 min (bands at 31 k-points) on 16 vCPUs (AMD EPYC).", "Together these used 3.6 vCPU-hours."]}}